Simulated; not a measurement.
{"material": "amorphous Ta₀.₇Zr₀.₃O₂.₃₅ on Ge", "family": "amorphous insulators on silicon, germanium and other cubic channels", "design": {"channel": "Ge", "host": "Ta", "guest": "Zr", "share": 0.3, "nitrogen": 0}, "what": "one periodic stack of amorphous Ta₀.₇Zr₀.₃O₂.₃₅ and Ge(001), with two interfaces", "formula": "Ta26Zr11Ge88O103", "method": "A stack is periodic, with two abrupt interfaces on Ge(001), and has no native oxide, interlayer, hydrogen or fixed charge. The insulator has just enough extra anions to take the electrons of the faces' cut bonds. The insulator was melted and quenched between the faces by the learned potential PET-MAD, with every mass set to 25 u, under restraints that keep the channel whole, its back bonds free of anions, the anions apart and the film unpolarised. Then r²SCAN relaxed it for up to about eight steps at one k-point, with the channel's inner planes held, and lined up the two sides by the potentials at their atoms. The insulator's edges are medians over 6 cells of the glass alone, which PET-MAD quenched and r²SCAN relaxed. They are from PBE0 with 1/ε∞ of exact exchange, in one snapshot of PET-MAD's zero-point and 300 K vibrations. The channel's edges are HSE06's at r²SCAN's lattice, with the valence edge raised as spin–orbit coupling raises r²SCAN's. The code is our DFT code, but for the channel's lattice and spin–orbit shift and the glass's ε∞, which are VASP's.", "check_against_measurements": {"summary": "This method failed its check, against internal photoemission from one group on 12 channels and photoemission from seven groups on silicon. Between channels, a change in the insulator's conduction edge over the channel's valence edge was 0.68 eV off (root mean square), where 0.5 was allowed and predicting no change gives 0.70. A change of insulator was 0.69 eV off for electrons, against 0.64, and 0.87 for holes, against 0.92. Without silica, both were about twice as far off as predicting no change. Against internal photoemission, the conduction edges of insulators other than silica lay 0.5 eV too low on silicon, on average, and 0.5 eV too high on germanium. Barriers for holes were 0.7 eV too high on average, and Al₂O₃'s and HfO₂'s on silicon 0.9 to 2.3 eV too high. Nine of the alloy channels weren't compared, SiGe among them. The channel's gap, which the barrier for electrons subtracts, is unchecked, as are the density, the permittivity and the bonds.", "properties": {}}, "caveats": ["The potential feels no long-range field, and it sets where the ions near the interface end up, and so the interface's dipole. Melting eight pairs again in r²SCAN moved their mean barriers by up to 0.7 eV, and the standard errors leave that out.", "A stack has a gap if r²SCAN gives it over 0.3 eV at its one k-point. The others are averaged in, and the mean is unsound if they are the majority.", "By our own rule, a cell is partly crystallised if its cations' strongest Bragg peak is over half a perfect crystal's. Glassy ones have 0.15 to 0.4 of it, and some lie between.", "The hybrid's gaps of these glasses can miss those of real films by about 2 eV either way. Silica's is 9.9 eV against a measured 8.9 (Afanas'ev and Stesmans, 2000)."], "this_stack": {"electron_barrier_ev": 1.628, "hole_barrier_ev": 3.297, "r2scan_gap_at_one_k_point_ev": 0.046}, "mean_of_all_stacks": {"electron_barrier_ev": 1.791, "hole_barrier_ev": 3.133, "percent_with_a_gap": 90.0}, "partly_crystallised": false, "strongest_bragg_peak_of_the_cations": 0.23, "mean_atom_of_the_channel_faces": {"bonds_to_insulator_anions": 2.125, "bonds_to_insulator_cations": 0.0, "bonds_along_the_face": 0.0, "share_with_under_four_bonds": 0.062}, "largest_force_left_ev_angstrom": 0.25, "quench_ps": 13.8, "structure_from_learned_potential": {"lattice_angstrom": [[11.361, 0.0, 0.0], [0.0, 11.361, 0.0], [0.0, 0.0, 33.056]], "sites_fractional": [["Ge", 0.0244, 0.0107, 0.4303], ["Ge", 0.2272, 0.2182, 0.4277], ["Ge", 0.9733, 0.482, 0.4307], ["Ge", 0.2713, 0.776, 0.4256], ["Ge", 0.4831, 0.9771, 0.4305], ["Ge", 0.7592, 0.276, 0.4362], ["Ge", 0.5217, 0.5413, 0.4442], ["Ge", 0.7334, 0.7266, 0.4301], ["Ge", 0.1207, 0.3721, 0.3893], ["Ge", 0.3807, 0.1227, 0.3866], ["Ge", 0.1264, 0.877, 0.3843], ["Ge", 0.3806, 0.6196, 0.3888], ["Ge", 0.6196, 0.3894, 0.3916], ["Ge", 0.8696, 0.1265, 0.3928], ["Ge", 0.6203, 0.8669, 0.3876], ["Ge", 0.8743, 0.6243, 0.3861], ["Ge", 0.9957, 0.2467, 0.3458], ["Ge", 0.253, 0.0021, 0.343], ["Ge", 0.0002, 0.7495, 0.3441], ["Ge", 0.2489, 0.4979, 0.346], ["Ge", 0.5055, 0.255, 0.3462], ["Ge", 0.7491, 0.999, 0.3471], ["Ge", 0.4979, 0.7454, 0.3435], ["Ge", 0.7473, 0.4985, 0.3444], ["Ge", 0.125, 0.125, 0.3007], ["Ge", 0.375, 0.375, 0.3007], ["Ge", 0.125, 0.625, 0.3007], ["Ge", 0.375, 0.875, 0.3007], ["Ge", 0.625, 0.125, 0.3007], ["Ge", 0.875, 0.375, 0.3007], ["Ge", 0.625, 0.625, 0.3007], ["Ge", 0.875, 0.875, 0.3007], ["Ge", 0.0, 0.0, 0.2578], ["Ge", 0.25, 0.25, 0.2578], ["Ge", 0.0, 0.5, 0.2578], ["Ge", 0.25, 0.75, 0.2578], ["Ge", 0.5, 0.0, 0.2578], ["Ge", 0.75, 0.25, 0.2578], ["Ge", 0.5, 0.5, 0.2578], ["Ge", 0.75, 0.75, 0.2578], ["Ge", 0.125, 0.375, 0.2148], ["Ge", 0.375, 0.125, 0.2148], ["Ge", 0.125, 0.875, 0.2148], ["Ge", 0.375, 0.625, 0.2148], ["Ge", 0.625, 0.375, 0.2148], ["Ge", 0.875, 0.125, 0.2148], ["Ge", 0.625, 0.875, 0.2148], ["Ge", 0.875, 0.625, 0.2148], ["Ge", 0.0, 0.25, 0.1718], ["Ge", 0.25, 0.0, 0.1718], ["Ge", 0.0, 0.75, 0.1718], ["Ge", 0.25, 0.5, 0.1718], ["Ge", 0.5, 0.25, 0.1718], ["Ge", 0.75, 0.0, 0.1718], ["Ge", 0.5, 0.75, 0.1718], ["Ge", 0.75, 0.5, 0.1718], ["Ge", 0.125, 0.125, 0.1289], ["Ge", 0.375, 0.375, 0.1289], ["Ge", 0.125, 0.625, 0.1289], ["Ge", 0.375, 0.875, 0.1289], ["Ge", 0.625, 0.125, 0.1289], ["Ge", 0.875, 0.375, 0.1289], ["Ge", 0.625, 0.625, 0.1289], ["Ge", 0.875, 0.875, 0.1289], ["Ge", 0.9959, 0.0038, 0.088], ["Ge", 0.25, 0.2484, 0.0875], ["Ge", 0.0021, 0.498, 0.0853], ["Ge", 0.256, 0.7453, 0.0832], ["Ge", 0.5094, 0.9923, 0.0858], ["Ge", 0.755, 0.2429, 0.0847], ["Ge", 0.5023, 0.5055, 0.0857], ["Ge", 0.7456, 0.7524, 0.0851], ["Ge", 0.1273, 0.3693, 0.0432], ["Ge", 0.3809, 0.1231, 0.049], ["Ge", 0.1215, 0.8799, 0.0479], ["Ge", 0.409, 0.6419, 0.0354], ["Ge", 0.6254, 0.3736, 0.0474], ["Ge", 0.8647, 0.103, 0.0397], ["Ge", 0.5977, 0.8447, 0.0388], ["Ge", 0.8766, 0.6265, 0.0448], ["Ge", 0.0302, 0.2047, 0.004], ["Ge", 0.2483, 0.0082, 0.0078], ["Ge", 0.9761, 0.7817, 0.0053], ["Ge", 0.2832, 0.48, 0.0058], ["Ge", 0.4811, 0.268, 0.0076], ["Ge", 0.7425, 0.9553, 0.9928], ["Ge", 0.5284, 0.6332, 0.9597], ["Ge", 0.7532, 0.4917, 0.0048], ["Zr", 0.9533, 0.4299, 0.5218], ["O", 0.8754, 0.8509, 0.5634], ["O", 0.1389, 0.6976, 0.7704], ["O", 0.7088, 0.2109, 0.6552], ["O", 0.5454, 0.0356, 0.7706], ["O", 0.865, 0.1663, 0.7924], ["O", 0.3257, 0.1625, 0.7627], ["O", 0.2889, 0.4246, 0.8851], ["Ta", 0.0834, 0.663, 0.7089], ["O", 0.5133, 0.4214, 0.4805], ["Zr", 0.8657, 0.8405, 0.7221], ["O", 0.8478, 0.4009, 0.9746], ["O", 0.4961, 0.139, 0.6858], ["O", 0.0422, 0.443, 0.9198], ["O", 0.8494, 0.9053, 0.6633], ["Zr", 0.6092, 0.1412, 0.9169], ["O", 0.8881, 0.3492, 0.6312], ["O", 0.1018, 0.099, 0.8023], ["O", 0.6978, 0.7545, 0.6229], ["O", 0.9413, 0.9494, 0.761], ["O", 0.0845, 0.7472, 0.9684], ["O", 0.1249, 0.0549, 0.7239], ["O", 0.731, 0.3466, 0.8287], ["Zr", 0.4879, 0.1799, 0.7437], ["O", 0.1544, 0.1218, 0.9907], ["Ta", 0.9811, 0.1095, 0.7544], ["O", 0.65, 0.9486, 0.561], ["O", 0.9214, 0.5341, 0.572], ["O", 0.7333, 0.8388, 0.7781], ["O", 0.5407, 0.5944, 0.6403], ["Ta", 0.0769, 0.0312, 0.8594], ["O", 0.476, 0.207, 0.5245], ["Ta", 0.3944, 0.3381, 0.5081], ["O", 0.3173, 0.9535, 0.9642], ["O", 0.4867, 0.5076, 0.8309], ["O", 0.7522, 0.5831, 0.8775], ["O", 0.215, 0.7296, 0.4737], ["O", 0.6885, 0.2217, 0.4787], ["O", 0.3564, 0.8168, 0.8939], ["O", 0.8513, 0.8422, 0.9779], ["Ta", 0.4211, 0.6594, 0.6093], ["O", 0.4848, 0.7826, 0.7711], ["O", 0.9297, 0.0951, 0.868], ["O", 0.2112, 0.5443, 0.9638], ["O", 0.2945, 0.9724, 0.6686], ["O", 0.7067, 0.0189, 0.947], ["O", 0.4528, 0.6558, 0.4752], ["O", 0.8776, 0.3713, 0.4575], ["O", 0.3447, 0.3853, 0.562], ["O", 0.0584, 0.5022, 0.824], ["Ta", 0.3189, 0.9694, 0.9063], ["Ta", 0.0691, 0.4103, 0.7683], ["O", 0.6783, 0.5595, 0.9638], ["O", 0.1079, 0.3855, 0.5408], ["O", 0.002, 0.929, 0.4773], ["Ta", 0.8011, 0.2018, 0.8449], ["O", 0.7724, 0.2479, 0.9083], ["O", 0.6326, 0.9856, 0.6415], ["Ta", 0.7678, 0.6929, 0.9192], ["O", 0.9026, 0.13, 0.7028], ["O", 0.6726, 0.1125, 0.8563], ["Zr", 0.6236, 0.1065, 0.518], ["Zr", 0.1273, 0.381, 0.8652], ["O", 0.0576, 0.8372, 0.6997], ["O", 0.4212, 0.8224, 0.6208], ["O", 0.7812, 0.7956, 0.4767], ["Ta", 0.3141, 0.6376, 0.5066], ["Ta", 0.5587, 0.5074, 0.7673], ["O", 0.1269, 0.5038, 0.7269], ["O", 0.1046, 0.4312, 0.6204], ["O", 0.8121, 0.5611, 0.6571], ["O", 0.6446, 0.2059, 0.5788], ["Ta", 0.3225, 0.7219, 0.7647], ["Ta", 0.6777, 0.6421, 0.67], ["O", 0.8001, 0.8094, 0.8825], ["Ta", 0.2586, 0.173, 0.8149], ["O", 0.4078, 0.5734, 0.7568], ["O", 0.9289, 0.346, 0.8649], ["Ta", 0.9024, 0.3334, 0.9268], ["O", 0.3982, 0.2545, 0.8354], ["O", 0.1519, 0.209, 0.8674], ["Zr", 0.7376, 0.7399, 0.8279], ["Ta", 0.9495, 0.4997, 0.6258], ["O", 0.906, 0.6675, 0.8228], ["Ta", 0.5486, 0.2087, 0.6297], ["O", 0.9065, 0.435, 0.7716], ["O", 0.2965, 0.6949, 0.8216], ["O", 0.6178, 0.7523, 0.9392], ["O", 0.6934, 0.5746, 0.7967], ["O", 0.0065, 0.5432, 0.4779], ["O", 0.1899, 0.3361, 0.8051], ["Ta", 0.7476, 0.8997, 0.6012], ["O", 0.6205, 0.5461, 0.7163], ["O", 0.4966, 0.8951, 0.7003], ["Zr", 0.4329, 0.6796, 0.8641], ["O", 0.5752, 0.7543, 0.8488], ["O", 0.0381, 0.6185, 0.657], ["O", 0.2931, 0.4874, 0.4911], ["O", 0.5439, 0.3443, 0.7605], ["Ta", 0.2079, 0.4688, 0.5776], ["O", 0.4354, 0.0907, 0.6122], ["O", 0.9124, 0.6278, 0.9399], ["O", 0.2766, 0.0324, 0.8477], ["O", 0.2528, 0.7264, 0.7079], ["O", 0.285, 0.892, 0.7596], ["O", 0.6945, 0.7661, 0.7072], ["Zr", 0.0794, 0.7038, 0.8272], ["Ta", 0.5921, 0.8912, 0.7474], ["O", 0.2908, 0.26, 0.4741], ["O", 0.9296, 0.6774, 0.73], ["O", 0.9889, 0.2183, 0.9512], ["O", 0.8025, 0.0415, 0.5104], ["O", 0.4519, 0.0634, 0.9051], ["O", 0.5654, 0.1943, 0.9728], ["O", 0.8669, 0.2905, 0.5432], ["Ta", 0.7806, 0.0615, 0.6727], ["O", 0.1976, 0.6149, 0.552], ["Ta", 0.4402, 0.3849, 0.8671], ["O", 0.0546, 0.2663, 0.7448], ["O", 0.2953, 0.5687, 0.6218], ["O", 0.5493, 0.0078, 0.4769], ["Ta", 0.0832, 0.61, 0.9353], ["O", 0.3815, 0.3722, 0.9852], ["Zr", 0.8134, 0.2295, 0.5948], ["O", 0.0608, 0.8748, 0.8414], ["O", 0.123, 0.1186, 0.4488], ["O", 0.4304, 0.6515, 0.5541], ["Zr", 0.8443, 0.4834, 0.8253], ["Ta", 0.868, 0.8988, 0.5085], ["O", 0.4669, 0.5765, 0.9126], ["O", 0.6682, 0.5965, 0.4496], ["O", 0.5416, 0.3136, 0.9013], ["O", 0.7171, 0.9956, 0.7201], ["Ta", 0.2017, 0.9203, 0.7115], ["O", 0.133, 0.6549, 0.8853], ["O", 0.49, 0.3485, 0.6341], ["O", 0.8367, 0.0597, 0.6114], ["O", 0.3611, 0.8904, 0.4452], ["Ta", 0.4547, 0.9644, 0.6493], ["O", 0.1481, 0.996, 0.9095]]}, "structure_after_r2scan": {"lattice_angstrom": [[11.361, 0.0, 0.0], [0.0, 11.361, 0.0], [0.0, 0.0, 33.056]], "sites_fractional": [["Ge", 0.0227, 0.0138, 0.428], ["Ge", 0.2259, 0.2213, 0.4252], ["Ge", 0.9712, 0.4804, 0.4275], ["Ge", 0.269, 0.7807, 0.4229], ["Ge", 0.4809, 0.9822, 0.4283], ["Ge", 0.7562, 0.278, 0.4329], ["Ge", 0.5161, 0.5463, 0.4409], ["Ge", 0.7332, 0.7287, 0.4281], ["Ge", 0.1191, 0.3727, 0.3876], ["Ge", 0.3802, 0.1271, 0.3855], ["Ge", 0.1237, 0.8799, 0.3824], ["Ge", 0.3769, 0.6229, 0.3871], ["Ge", 0.6175, 0.39, 0.3894], ["Ge", 0.8664, 0.126, 0.3918], ["Ge", 0.6198, 0.8701, 0.3874], ["Ge", 0.874, 0.6264, 0.3851], ["Ge", 0.9942, 0.2454, 0.3449], ["Ge", 0.2542, 0.0037, 0.3423], ["Ge", 0.0003, 0.7495, 0.3428], ["Ge", 0.2482, 0.498, 0.3448], ["Ge", 0.5057, 0.2561, 0.3444], ["Ge", 0.7483, 0.9986, 0.3457], ["Ge", 0.4987, 0.7472, 0.3431], ["Ge", 0.7472, 0.4989, 0.3434], ["Ge", 0.125, 0.125, 0.3007], ["Ge", 0.375, 0.375, 0.3007], ["Ge", 0.125, 0.625, 0.3007], ["Ge", 0.375, 0.875, 0.3007], ["Ge", 0.625, 0.125, 0.3007], ["Ge", 0.875, 0.375, 0.3007], ["Ge", 0.625, 0.625, 0.3007], ["Ge", 0.875, 0.875, 0.3007], ["Ge", 0.0, 0.0, 0.2578], ["Ge", 0.25, 0.25, 0.2578], ["Ge", 0.0, 0.5, 0.2578], ["Ge", 0.25, 0.75, 0.2578], ["Ge", 0.5, 0.0, 0.2578], ["Ge", 0.75, 0.25, 0.2578], ["Ge", 0.5, 0.5, 0.2578], ["Ge", 0.75, 0.75, 0.2578], ["Ge", 0.125, 0.375, 0.2148], ["Ge", 0.375, 0.125, 0.2148], ["Ge", 0.125, 0.875, 0.2148], ["Ge", 0.375, 0.625, 0.2148], ["Ge", 0.625, 0.375, 0.2148], ["Ge", 0.875, 0.125, 0.2148], ["Ge", 0.625, 0.875, 0.2148], ["Ge", 0.875, 0.625, 0.2148], ["Ge", 0.0, 0.25, 0.1718], ["Ge", 0.25, 0.0, 0.1718], ["Ge", 0.0, 0.75, 0.1718], ["Ge", 0.25, 0.5, 0.1718], ["Ge", 0.5, 0.25, 0.1718], ["Ge", 0.75, 0.0, 0.1718], ["Ge", 0.5, 0.75, 0.1718], ["Ge", 0.75, 0.5, 0.1718], ["Ge", 0.125, 0.125, 0.1289], ["Ge", 0.375, 0.375, 0.1289], ["Ge", 0.125, 0.625, 0.1289], ["Ge", 0.375, 0.875, 0.1289], ["Ge", 0.625, 0.125, 0.1289], ["Ge", 0.875, 0.375, 0.1289], ["Ge", 0.625, 0.625, 0.1289], ["Ge", 0.875, 0.875, 0.1289], ["Ge", 0.9939, 0.0053, 0.0871], ["Ge", 0.2484, 0.2503, 0.087], ["Ge", 0.0023, 0.4986, 0.0851], ["Ge", 0.2494, 0.7497, 0.0849], ["Ge", 0.5069, 0.9946, 0.0854], ["Ge", 0.7525, 0.2456, 0.0842], ["Ge", 0.498, 0.5087, 0.0868], ["Ge", 0.7443, 0.7528, 0.0848], ["Ge", 0.1294, 0.3747, 0.0412], ["Ge", 0.3805, 0.127, 0.0471], ["Ge", 0.118, 0.8811, 0.0456], ["Ge", 0.4035, 0.6539, 0.0403], ["Ge", 0.6222, 0.3796, 0.0468], ["Ge", 0.8627, 0.1057, 0.0377], ["Ge", 0.5918, 0.8419, 0.0389], ["Ge", 0.8756, 0.627, 0.0436], ["Ge", 0.0311, 0.2078, 0.0035], ["Ge", 0.2462, 0.0116, 0.0066], ["Ge", 0.9688, 0.7822, 0.0026], ["Ge", 0.2867, 0.4914, 0.0058], ["Ge", 0.4793, 0.2767, 0.006], ["Ge", 0.7374, 0.9541, 0.992], ["Ge", 0.527, 0.6249, 0.9544], ["Ge", 0.7501, 0.4974, 0.0033], ["Zr", 0.96, 0.4365, 0.5212], ["O", 0.8751, 0.8694, 0.5611], ["O", 0.1402, 0.7047, 0.7678], ["O", 0.7075, 0.2245, 0.6527], ["O", 0.5442, 0.0454, 0.7675], ["O", 0.8688, 0.178, 0.7912], ["O", 0.3283, 0.1746, 0.7613], ["O", 0.2857, 0.4324, 0.8819], ["Ta", 0.0825, 0.6732, 0.7064], ["O", 0.5084, 0.4242, 0.4762], ["Zr", 0.8647, 0.852, 0.7191], ["O", 0.8439, 0.4006, 0.9748], ["O", 0.492, 0.1506, 0.6825], ["O", 0.0459, 0.4447, 0.92], ["O", 0.8478, 0.9202, 0.6601], ["Zr", 0.6096, 0.1467, 0.9156], ["O", 0.8876, 0.361, 0.6292], ["O", 0.1038, 0.1077, 0.7998], ["O", 0.6973, 0.7694, 0.6197], ["O", 0.9389, 0.9614, 0.7578], ["O", 0.0759, 0.7544, 0.9647], ["O", 0.1261, 0.0648, 0.7214], ["O", 0.7325, 0.3543, 0.8264], ["Zr", 0.4876, 0.1909, 0.741], ["O", 0.1538, 0.1246, 0.9885], ["Ta", 0.9861, 0.1205, 0.7543], ["O", 0.6541, 0.9654, 0.5582], ["O", 0.926, 0.5447, 0.5697], ["O", 0.7347, 0.8472, 0.774], ["O", 0.5441, 0.6052, 0.6354], ["Ta", 0.0811, 0.0396, 0.8564], ["O", 0.4738, 0.2157, 0.5215], ["Ta", 0.3901, 0.3448, 0.5051], ["O", 0.3164, 0.9586, 0.9623], ["O", 0.4857, 0.5154, 0.8241], ["O", 0.7546, 0.5944, 0.8732], ["O", 0.2129, 0.7349, 0.4709], ["O", 0.6847, 0.2334, 0.4766], ["O", 0.3585, 0.8231, 0.8914], ["O", 0.8394, 0.8347, 0.9741], ["Ta", 0.4226, 0.6748, 0.6063], ["O", 0.4849, 0.7906, 0.7657], ["O", 0.9332, 0.1021, 0.8649], ["O", 0.2147, 0.5555, 0.9629], ["O", 0.2926, 0.9849, 0.6648], ["O", 0.6979, 0.0181, 0.9464], ["O", 0.4522, 0.6599, 0.4728], ["O", 0.8744, 0.3721, 0.4519], ["O", 0.3471, 0.3982, 0.5592], ["O", 0.0571, 0.5101, 0.8216], ["Ta", 0.3201, 0.976, 0.905], ["Ta", 0.0683, 0.4189, 0.7655], ["O", 0.6848, 0.5666, 0.9602], ["O", 0.1128, 0.3901, 0.5403], ["O", 0.9997, 0.9315, 0.4742], ["Ta", 0.8025, 0.2106, 0.8443], ["O", 0.7754, 0.2509, 0.907], ["O", 0.6317, 0.0019, 0.638], ["Ta", 0.7686, 0.6993, 0.917], ["O", 0.9044, 0.1417, 0.7013], ["O", 0.6747, 0.1193, 0.8542], ["Zr", 0.6215, 0.1147, 0.5154], ["Zr", 0.1252, 0.3897, 0.8635], ["O", 0.0565, 0.848, 0.6974], ["O", 0.4222, 0.8375, 0.6178], ["O", 0.782, 0.7911, 0.4752], ["Ta", 0.3113, 0.6418, 0.5035], ["Ta", 0.5574, 0.5174, 0.7652], ["O", 0.1225, 0.513, 0.7233], ["O", 0.1056, 0.4399, 0.6197], ["O", 0.8116, 0.575, 0.6531], ["O", 0.6453, 0.2208, 0.5758], ["Ta", 0.3227, 0.7305, 0.761], ["Ta", 0.6764, 0.6527, 0.6674], ["O", 0.7999, 0.8165, 0.8798], ["Ta", 0.2682, 0.1878, 0.815], ["O", 0.4066, 0.583, 0.7519], ["O", 0.928, 0.3556, 0.8644], ["Ta", 0.9036, 0.3392, 0.9271], ["O", 0.396, 0.2746, 0.8342], ["O", 0.1531, 0.2177, 0.8649], ["Zr", 0.742, 0.7499, 0.8249], ["Ta", 0.9509, 0.5107, 0.6238], ["O", 0.9091, 0.6777, 0.8184], ["Ta", 0.5481, 0.2221, 0.6269], ["O", 0.906, 0.4421, 0.7694], ["O", 0.3016, 0.7041, 0.8184], ["O", 0.6062, 0.7435, 0.928], ["O", 0.6958, 0.5828, 0.7933], ["O", 0.0104, 0.5376, 0.4746], ["O", 0.1846, 0.343, 0.8027], ["Ta", 0.7491, 0.9147, 0.5998], ["O", 0.6198, 0.5613, 0.7133], ["O", 0.4985, 0.9095, 0.6967], ["Zr", 0.4371, 0.694, 0.86], ["O", 0.5752, 0.768, 0.8408], ["O", 0.0389, 0.6318, 0.654], ["O", 0.2909, 0.4936, 0.4856], ["O", 0.5461, 0.3559, 0.7561], ["Ta", 0.2107, 0.4779, 0.5775], ["O", 0.4362, 0.1047, 0.6082], ["O", 0.9122, 0.6251, 0.9361], ["O", 0.2792, 0.0423, 0.8458], ["O", 0.2517, 0.7364, 0.7046], ["O", 0.2866, 0.9015, 0.7559], ["O", 0.6934, 0.7814, 0.703], ["Zr", 0.081, 0.7107, 0.8251], ["Ta", 0.5926, 0.9021, 0.7442], ["O", 0.286, 0.2639, 0.4721], ["O", 0.9274, 0.6884, 0.7265], ["O", 0.988, 0.2217, 0.9503], ["O", 0.7936, 0.0425, 0.4998], ["O", 0.4524, 0.0705, 0.9032], ["O", 0.5622, 0.2076, 0.9694], ["O", 0.8724, 0.2947, 0.5397], ["Ta", 0.7833, 0.0784, 0.6712], ["O", 0.192, 0.616, 0.5481], ["Ta", 0.4459, 0.4106, 0.8685], ["O", 0.0545, 0.2769, 0.7407], ["O", 0.2945, 0.5869, 0.6189], ["O", 0.543, 0.0168, 0.4749], ["Ta", 0.0845, 0.6138, 0.9337], ["O", 0.3822, 0.3831, 0.9833], ["Zr", 0.8137, 0.2433, 0.5921], ["O", 0.065, 0.8822, 0.8381], ["O", 0.1219, 0.1212, 0.4455], ["O", 0.4244, 0.6657, 0.5511], ["Zr", 0.8445, 0.4913, 0.8232], ["Ta", 0.8644, 0.9035, 0.5051], ["O", 0.4738, 0.5626, 0.9016], ["O", 0.6645, 0.5974, 0.4444], ["O", 0.5439, 0.3173, 0.8969], ["O", 0.7155, 0.0096, 0.717], ["Ta", 0.202, 0.9311, 0.7083], ["O", 0.1322, 0.6573, 0.883], ["O", 0.4881, 0.3616, 0.6298], ["O", 0.8381, 0.0763, 0.6093], ["O", 0.3588, 0.8946, 0.4418], ["Ta", 0.4537, 0.9799, 0.6464], ["O", 0.1504, 0.0041, 0.9068]]}, "definitions": "The barrier for holes is the channel's valence edge less the insulator's, and that for electrons is the insulator's conduction edge less the channel's. By our own rule, the glass's valence edge passes over one filled level for every 20 anions, which in oxides usually puts it 0.2 to 0.7 eV under the highest, and with nitrogen can put it further. Its conduction edge passes over up to as many empty levels that are spread over fewer than ten atoms.", "run_times": ["r²SCAN and HSE06 on the channel's crystal in our DFT code (8 atoms): 44 s on 16 vCPUs (Intel Xeon).", "melt, quench and vibrations of the glass with PET-MAD, 6 runs (97 atoms): 1,960 to 2,048 s each on 4 vCPUs (AMD EPYC).", "r²SCAN relaxation of the glass in our DFT code, 6 runs (97 atoms): 258 to 1,275 s each on 16 vCPUs (AMD EPYC, Intel Xeon).", "levels of the glass in our DFT code, once with HSE06 and twice with dielectric-dependent PBE0, 6 runs (97 atoms): 197 to 772 s each on 16 vCPUs (AMD EPYC, Intel Xeon).", "melt and quench of the insulator on the channel with PET-MAD, 10 runs (228 atoms): 1,030 to 2,503 s each on 16 vCPUs (AMD EPYC).", "r²SCAN relaxation of the stack in our DFT code, 10 runs (228 atoms): 184 to 448 s each on 16 vCPUs (AMD EPYC, Intel Xeon)."]}